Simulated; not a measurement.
{"formula": "TlYIn2Cl6", "space_group": "P2_1/c", "property": "relaxed structure and formation energy", "method": {"name": "r²SCAN+rVV10", "program": "our DFT code"}, "notes": ["A learned potential took the relaxation's first steps, and DFT finished it. No distortion of lower symmetry was looked for, except any that an order of spins or orbitals brings, so the crystal may be unstable against one.", "The values with spin–orbit coupling rest on a further run, with no atom moved. All the others leave it out. In our tests on six compounds, our DFT code and VASP differed by 0.01 eV per atom on average in the coupling's effect on the formation energy.", "The hull is built from a list of measured and predicted phases of these elements, in the same method. Most of those were relaxed by a learned potential and then loosely by DFT, which in a few left the potential's cell as it was.", "In our tests the cohesive energies of 22 transition metals missed by 0.4 eV per atom on average, and a compound carries its elements' errors in proportion.", "Without spin–orbit coupling, which lowers free atoms of Tl, Pb, Bi and Po, the cohesive energy is too high.", "A label such as Cl1 counts that element's sites, in the structure's order.", "Our list of phases has no other structure of this formula, so none was compared.", "The gap of a halide in r²SCAN+rVV10 is typically 25 to 35% too narrow, by our tests.", "With spin–orbit coupling a gap in r²SCAN+rVV10 is usually too narrow, so it needn't be nearer the real one than the gap without."], "values": {"formation_energy_eV_per_atom": -1.721, "energy_above_hull_meV_per_atom": 37, "cohesive_energy_eV_per_atom": 3.71, "band_gap_eV": 3.15, "gap_is_direct": false, "least_direct_gap_eV": 3.28, "density_g_per_cm3": 4.06, "volume_Å3_per_atom": 30.12, "magnetic_order": "none", "formation_energy_with_spin_orbit_eV_per_atom": -1.699, "band_gap_with_spin_orbit_eV": 2.98, "least_direct_gap_with_spin_orbit_eV": 3.09, "dimensions_of_bonding": 3, "is_polar": false, "nearest_neighbours_Å": {"Y–Cl": 2.63, "In–Cl": 3.0, "Tl–Cl": 3.13}, "neighbours": {"Tl": "6 Cl (2 at 3.13, 2 at 3.20 and 2 at 3.23 Å) [TlCl₆ octahedron, angles 74 to 106°]", "Y": "6 Cl (2 at 2.63, 2 at 2.64 and 2 at 2.65 Å) [YCl₆ octahedron]", "In": "6 Cl at 3.00 to 3.26 Å [1 more Cl at 3.64 Å]", "Cl1": "1 Y at 2.65 Å, 2 In at 3.11 and 3.12 Å and 1 Tl at 3.20 Å", "Cl2": "1 Y at 2.63 Å, 2 In at 3.22 and 3.26 Å and 1 Tl at 3.23 Å", "Cl3": "1 Y at 2.64 Å, 2 In at 3.00 and 3.23 Å and 1 Tl at 3.13 Å"}, "shortest_distances_of_other_pairs_Å": {"Tl–In": 3.95}, "lowest_mixture_of_other_formulas": [{"formula": "YIn2Cl5", "space_group": "Pnma", "share_of_atoms": 0.4, "formation_energy_eV_per_atom": -1.876, "structure_is_by_analogy": true}, {"formula": "Tl2YCl5", "space_group": "Pnma", "share_of_atoms": 0.4, "formation_energy_eV_per_atom": -2.012, "structure_is_from": "Alexandria"}, {"formula": "In7Cl9", "space_group": "Pa-3", "share_of_atoms": 0.178, "formation_energy_eV_per_atom": -1.137, "structure_is_from": "the Materials Project"}, {"formula": "In", "share_of_atoms": 0.022}], "energy_above_that_mixture_meV_per_atom": 37}, "structure": {"cell": {"a": 6.963, "b": 8.447, "c": 11.717, "beta": 119.05}, "sites": [["Tl", "2a", 0, 0, 0], ["Y", "2d", 0.5, 0, 0.5], ["In", "4e", 0.1961, 0.0798, 0.7405], ["Cl", "4e", 0.1429, 0.151, 0.4656], ["Cl", "4e", 0.2677, 0.7391, 0.4137], ["Cl", "4e", 0.4225, 0.0788, 0.2635]], "relaxed_in": "r²SCAN+rVV10", "before_relaxation": {"source": "a calculated one from the Alexandria database", "space_group": "P2_1/c", "cell": {"a": 7.33, "b": 8.396, "c": 12.754, "beta": 121.65}, "sites": [["Tl", "2a", 0, 0, 0], ["Y", "2d", 0.5, 0, 0.5], ["In", "4e", 0.2016, 0.0705, 0.7257], ["Cl", "4e", 0.1591, 0.159, 0.4669], ["Cl", "4e", 0.2552, 0.7411, 0.4152], ["Cl", "4e", 0.404, 0.0731, 0.2734]]}}, "notes_on_the_results": {"notes": ["Through its 6 Cl, Tl shares faces with 2 In, and corners with 6 Y and 6 In. Through its 6 Cl, Y shares edges with 4 In, and corners with 6 Tl and 4 In. Through its 6 Cl, In shares a face with 1 Tl, edges with 2 Y and 1 In, and corners with 3 Tl, 2 Y and 4 In (In–Cl–In 104 to 143°).", "The formation energy is relative to hcp Tl, hcp Y (ferromagnetic in r²SCAN+rVV10, unlike the real metal; the moments lower that metal by about 40 meV per Y atom), fcc In and Cl₂ molecules.", "No moments survive from a start with parallel spins.", "The band gap is indirect, from a point near k = (0.09, 0, 0.42) to a point near k = (0.5, 0.39, 0). The least direct gap lies at the zone-boundary point k = (0.5, 0, 0). Here k is in the reciprocal axes of the conventional cell."], "on_the_method": {"known_error": "On compounds with a large volume per atom in our tests, it missed measured formation enthalpies by 0.06 eV per atom and volumes by 1.7% on average. Its competing phases and elements may have used any of our builds. Put on one zero, their energies agreed within 0.13 meV per atom in nine of ten, but about one magnetic run in fifty ended in another state."}}, "run_times": {"relaxation_and_ground_state": ["The learned potential PET-MAD, first guess at the structure, which DFT may not use (20 atoms): 13 s on 4 vCPUs (AMD EPYC).", "Our DFT code, r²SCAN+rVV10 single point (20 atoms, 16 k-points, spin-polarised): 19 s on 16 vCPUs (Intel Xeon).", "Our DFT code, r²SCAN+rVV10 single point (20 atoms, 12 k-points): 20 s on 4 vCPUs (Intel Xeon).", "Our DFT code, r²SCAN+rVV10 relaxation, 2 runs (20 atoms): 19 s (16 k-points, 8 steps) and 24 s (72 k-points, 2 steps) on 16 vCPUs (Intel Xeon).", "Our DFT code, r²SCAN+rVV10 single point with band energies, 3 runs (20 atoms, 24 k-points): from 20 s (bands at 34 k-points) to 29 s (bands at 70 k-points) on 16 vCPUs (Intel Xeon), summing to 73 s.", "Our DFT code, r²SCAN+rVV10+SOC single point with band energies, 2 runs (20 atoms, 12 k-points): 21 s (bands at 15 k-points) and 34 s (with a search for the band edges over many further k-points) on 16 vCPUs (Intel Xeon).", "Together these used 53 vCPU-minutes."]}}